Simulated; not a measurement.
{"formula": "BaZn(SeO3)2", "space_group": "P2_1/c", "property": "Bader charges", "method": {"name": "r²SCAN, with Bader's analysis of the density", "program": "our DFT code", "known_error": "In our tests on over 100 crystals, our DFT code's and VASP's mean charges of an element differed by 0.01 e in the median, and by about 0.3 e at most, in perchlorates, where our DFT code's match a calculation with all the electrons."}, "notes": ["A Bader charge is not an oxidation state: in a salt it's usually smaller, and in an alloy it also counts how the atoms share the space.", "Our own script averages the atoms' charges, and gives any maximum of the density on a bond between two like atoms of a non-metal or metalloid to those atoms.", "The remaining notes are on the crystal's structure and ground state.", "A crystal with this formula and space group has been made, but this one began from another, predicted structure, and needn't have the same arrangement of atoms.", "The gap in r²SCAN is typically 20 to 30% too narrow, by our tests."], "structure": {"cell": {"a": 5.812, "b": 13.123, "c": 8.604, "beta": 92.92}, "sites": [["Ba", "4e", 0.21, 0.2003, 0.2045], ["Zn", "4e", 0.352, 0.6392, 0.5803], ["Se", "4e", 0.2483, 0.6324, 0.9489], ["Se", "4e", 0.2588, 0.0063, 0.7857], ["O", "4e", 0.009, 0.6754, 0.0288], ["O", "4e", 0.1556, 0.5785, 0.4168], ["O", "4e", 0.184, 0.6722, 0.7619], ["O", "4e", 0.3087, 0.1182, 0.8865], ["O", "4e", 0.4544, 0.7209, 1.0061], ["O", "4e", 0.4662, 0.0295, 0.2266]], "relaxed_in": "r²SCAN", "starting_structure": "a calculated one from the Alexandria database"}, "values": {"mean_charges_e": {"Ba": 1.7, "Zn": 1.36, "Se": 2.03, "O": -1.19}, "mean_basin_volumes_Å3": {"Ba": 24.7, "Zn": 10.4, "Se": 17.0, "O": 15.8}}, "ground_state": {"method": "r²SCAN", "program": "our DFT code", "energy_above_hull_meV_per_atom": 9, "magnetic_order": "none"}, "notes_on_the_results": {"notes": ["The remaining notes are on the crystal's structure and ground state.", "The crystal lies 9 meV per atom above another structure of this formula, one from the Materials Project in space group P2_1/c too but with its atoms arranged differently."]}, "run_times": {"this_property": ["Our DFT code, r²SCAN single point with Bader charges (40 atoms, 60 k-points): 36 s on 16 vCPUs (Intel Xeon)."]}}